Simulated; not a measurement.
{"formula": "SnNb2O6", "space_group": "C2/c", "property": "point defect", "of": {"defect": "interstitial Sn"}, "method": {"name": "HSE06 supercell at one k-point, with the atoms held where r²SCAN left them after a search in PBEsol, and corrected for its size", "program": "VASP 6.6.1, with our DFT code for the band gap and the permittivities, and pydefect 0.10.1 for the correction", "known_error": "This sort of defect wasn't checked systematically, but donors' levels deeper than 0.1 eV were 0.3 eV from measured ones on average, and anion vacancies' 0.5 eV."}, "notes": ["Charges from +4 to 0 were calculated, in a supercell of 72 atoms whose images lie 10.4 Å apart. There, at one mean-value k-point, away from Γ, VASP relaxed 18 defect structures with PBEsol, and then, with r²SCAN, the best at each charge that the defect held. A relaxation stops, often at its first step in the second functional, once it is predicted to gain under 4 meV more in the first or 8 meV in the second, and that gain is counted. One that runs out of steps may have up to 50 meV left. The size correction (after Kumagai and Oba) uses a static permittivity of 20 to over 200 by axis.", "VASP then ran HSE06 on four of the defect's structures and on the perfect cell, with the atoms held. Those are the states that were stable in r²SCAN or might become so, and the hybrid hasn't tested any other charge. The valence-band top is the perfect cell's highest level, moved by r²SCAN's step from its k-point to the true top, and the gap of 2.5 eV is HSE06's by our DFT code. These values leave out spin–orbit coupling, which hardly changes the ground state's gap.", "Only its likeliest places were calculated, so a lower one may have been missed. Only the nearest neighbours are listed, so longer bonds may be left out.", "In such a compound of Nb, HSE06's gap may be too wide as well as too narrow, and the levels' depths err with it.", "The remaining notes are on the crystal's structure and ground state.", "The gap in r²SCAN is typically 20 to 30% too narrow, by our tests."], "structure": {"cell": {"a": 17.168, "b": 4.892, "c": 5.586, "beta": 91.4}, "sites": [["Sn", "4e", 0, 0.2273, 0.25], ["Nb", "8f", 0.1699, 0.2407, 0.6749], ["O", "8f", 0.0729, 0.0804, 0.5931], ["O", "8f", 0.1435, 0.4605, 0.9267], ["O", "8f", 0.2192, 0.0607, 0.3508]], "relaxed_in": "r²SCAN", "starting_structure": "a measured one from the Crystallography Open Database"}, "values": {"host_band_gap_eV": 2.5, "stable_charges": null, "transition_levels": [{"charges": "+4/+2", "above_valence_band_eV": 1.53, "below_conduction_band_eV": 0.97}, {"charges": "+2/+1", "above_valence_band_eV": null, "below_conduction_band_eV": null}, {"charges": "+1/0", "above_valence_band_eV": null, "below_conduction_band_eV": null}]}, "ground_state": {"method": "r²SCAN", "program": "our DFT code", "energy_above_hull_meV_per_atom": 0, "magnetic_order": "none"}, "notes_on_the_results": {"notes": ["As the Fermi level rises through the gap, the defect's charge seems to go from +4 to +2, then +1, then 0. (+4/+2) lies 1.53 eV above the valence-band top and 0.97 eV below the conduction-band bottom. It takes more than one electron at once, but there the charge +3 lies 0.07 eV higher, so near that a negative U isn't shown. (+2/+1) isn't settled: at a charge of +1, its electron might trap itself in so polar a crystal, and no distortion that would trap it was calculated. (+1/0) isn't settled: at a charge of +1, its electron might trap itself in so polar a crystal, and no distortion that would trap it was calculated. It isn't known whether the defect can turn negative.", "Counting from the valence-band top, the study from r²SCAN's energies, in the same gap, has (+4/+2) at 1.50 eV; (+2/+1) not settled; (+1/0) not settled. Not all of that study's levels are settled.", "At a charge of +2, it has 4 O at 2.12 to 2.59 Å, and one Sn atom has moved 1.5 Å away from it. At a charge of +4, it has 4 O at 2.07 to 2.20 Å, and one Sn atom has moved 1.2 Å away from it."]}, "run_times": {"this_property": ["Our DFT code, r²SCAN single point (18 atoms, 36 k-points): 10 s on 4 vCPUs (Intel Xeon Platinum 8488C).", "Our DFT code, HSE06 single point with band energies (18 atoms, 36 k-points, bands at 3 k-points): 58 s on 16 vCPUs (AMD EPYC).", "Our DFT code, r²SCAN single point with band energies (18 atoms, 100 k-points, bands at 4 k-points): 18 s on 4 vCPUs (AMD EPYC 9R45).", "Our DFT code, r²SCAN DFPT Γ-point phonons, permittivity and Born charges with their ground state (18 atoms, 72 k-points, 72-point k-mesh for the density and further k-points of its own for the field's response): 53 s on 16 vCPUs (Intel Xeon).", "Our DFT code, r²SCAN DFPT Γ-point phonons with their ground state (18 atoms, 270 k-points): 3.0 min on 16 vCPUs (Intel Xeon).", "pydefect, finite-size charge corrections, 26 runs: 2 to 4 s each on 4 vCPUs, summing to 69 s.", "Its runs, timed or not, include those on the perfect crystal, and the semilocal search for the defect's structures."]}}